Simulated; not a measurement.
{"material": "amorphous SiO₂/largely crystalline HfO₂ with an oxide layer of 75% Th and 25% Al", "family": "dipole layers between amorphous silica and largely crystalline hafnia", "design": {"dopant": "Th", "codopant": "Al", "share": 25}, "added_cations_1e14_per_cm2": {"Al": 1.81, "Th": 5.44}, "method": "Learned potentials made this structure. NEP89 quenched the two films, and PET-MAD relaxed them, and then, with every mass set to 25 u, melted the middle of the stack at 5000 K, held it at 3200 K for 4.5 ps, cooled it to 1400 K in 9 ps and then to 100 K, and relaxed it. r²SCAN at 500 eV (PAW, Γ point, dipole correction) then relaxed it for up to 12 steps, towards 0.12 eV/Å. Atoms tagged 0 stayed where the potentials put them, and those tagged 2 moved as one body. The undoped stacks' and crystalline oxides' values were calculated beforehand in the DFT code, with the same PAW files. A threshold shift is the vacuum step of a blank, which is the same stack with a layer of HfO₂, less this stack's.", "check_against_measurements": "This method missed its check: for six elements, differences between mean shifts were 0.32 V off, where 0.25 was allowed and predicting no change gives 0.44. That supports a large change's direction, and not its size. The other quantities are unchecked. Measured with Al alone, in other stacks: +40 mV for each 10¹⁴/cm² (Suarez-Segovia et al., IEEE Electron Device Letters), and +0.12 V for 0.56 nm of its oxide (Zheng et al., IEEE Transactions on Electron Devices, 2022). No measured shift was compared for Th.", "limits": "There is no silicon channel, gate metal or fixed charge, and the layer was put at the interface by hand. The potentials have no explicit long-range electrostatics. PET-MAD's energies favour large dipoles more than r²SCAN's do, so it probably exaggerates differences between layers. The slab's free faces can set its gap. The melt's height is fixed by an assumed volume for each oxide, which the added thickness mostly repeats.", "note": "This is one small glass. Its step scatters from glass to glass by 0.6 to 1.2 V, depending on the layer, so only the mean of many is a prediction. A state's shares are as the DFT code divides it among the atoms, and another division would give other shares.", "zero_of_the_shifts": "The blank only adds HfO₂ to HfO₂, which should shift nothing, yet its vacuum step lies 0.26 ± 0.05 V from that of the stack with no layer, for an unknown cause. So the zero of these shifts is unsure by about that much, and those from the blank were mostly more negative than the measured ones. This layer's mean shift is negative from the blank and positive from the stack with no layer, so the calculation doesn't show which way it moves a threshold.", "threshold_shift_of_all_cells_V": {"mean": -0.252, "standard_error": 0.064, "cells": 127, "mean_from_the_stack_with_no_layer": 0.019}, "r2SCAN": {"vacuum_step_hafnia_less_silica_eV": -2.003, "slab_gap_eV": 4.131, "highest_filled_state_shares": {"O": 0.9, "Si": 0.01, "Hf": 0.01, "Th": 0.08, "Al": 0.0}, "lowest_empty_state_shares": {"O": 0.4, "Si": 0.0, "Hf": 0.6, "Th": 0.0, "Al": 0.0}, "threshold_shift_V": 0.637, "largest_force_left_eV_per_angstrom": 0.918, "dopants": {"Al": {"effective_coordination_number": 4.6, "oxygen_bond_angstrom": 1.816, "share_of_its_oxygens_on_Si": 0.3, "share_of_its_oxygens_on_Hf": 0.7}, "Th": {"effective_coordination_number": 5.46, "oxygen_bond_angstrom": 2.329, "share_of_its_oxygens_on_Si": 0.44, "share_of_its_oxygens_on_Hf": 0.56}}, "Si_O_Si_bridges": 38, "oxygens_on_one_Si": 20, "O_O_bonds": 0}, "structure_from_the_learned_potentials": {"cell_angstrom": [10.5, 10.5, 30.0], "elements": "O O O O O Si Si O Si Si Si Si O O O O O O Si O O O Si O Si Si O Si Si O O O O O O Si O O O O Si O O O O Si Si Si O O O Si Si Si O O O O O O O Si O O O Si O O Si Si O O Hf O O O Hf Hf O O O O Hf O O Hf O O Hf O Hf O O O Hf O O O O O Hf Hf O O O O O O O Hf O O O O O O O Hf Hf Hf Hf O O O O O Hf O O Hf Hf O O Hf Hf O O Hf Hf O Hf Hf O O Th O O Th O Al Al O O Th Th Th O O Th O O O O O O O O", "tags": "00011101110100101100001110110011101000110001010010101100001001111000111112211211212111211122221112222112222221121112112221112222221211211211122111111111111111111111111", "positions_angstrom": [[0.65, 7.372, 8.902], [7.923, 1.244, 9.131], [8.606, 9.774, 6.118], [5.025, 8.574, 15.077], [2.876, 0.334, 11.253], [7.584, 6.954, 10.301], [7.054, 9.508, 6.56], [1.07, 9.184, 16.571], [8.09, 2.829, 9.475], [5.862, 9.604, 16.06], [3.577, 5.791, 7.493], [4.508, 0.281, 11.472], [9.646, 9.429, 8.426], [1.666, 3.479, 5.566], [9.047, 7.673, 10.452], [0.365, 2.667, 7.664], [8.522, 3.548, 14.842], [5.093, 6.821, 12.901], [6.63, 6.561, 7.296], [2.725, 1.775, 7.187], [2.504, 6.864, 6.894], [7.392, 6.573, 8.74], [10.135, 8.906, 15.707], [2.564, 2.307, 16.568], [5.365, 5.269, 17.27], [6.426, 0.661, 8.868], [5.446, 0.474, 10.156], [10.036, 3.512, 14.319], [10.016, 9.482, 6.857], [9.395, 3.806, 5.793], [9.44, 3.005, 10.334], [7.402, 5.597, 11.162], [4.802, 4.824, 10.743], [0.58, 0.2, 6.674], [9.206, 8.25, 16.892], [1.262, 1.297, 7.677], [8.175, 3.65, 8.106], [7.003, 2.709, 5.867], [6.778, 3.242, 10.306], [6.45, 7.966, 10.825], [0.353, 3.848, 6.517], [1.536, 0.612, 9.106], [5.041, 6.431, 7.585], [10.237, 7.682, 14.641], [3.737, 4.37, 6.747], [5.05, 7.813, 11.645], [5.783, 1.675, 6.176], [3.136, 2.977, 6.182], [7.288, 6.855, 14.706], [4.432, 2.27, 5.449], [2.497, 4.459, 14.449], [7.929, 3.869, 6.52], [3.458, 5.702, 10.454], [1.37, 0.28, 10.669], [6.676, 9.743, 8.133], [6.801, 7.912, 6.391], [5.627, 1.62, 7.81], [6.175, 0.134, 5.734], [7.182, 9.546, 20.084], [0.434, 5.36, 7.134], [0.163, 8.031, 6.441], [10.206, 8.47, 9.634], [0.576, 9.347, 10.716], [6.485, 8.717, 17.277], [4.735, 9.322, 12.113], [0.928, 6.899, 7.347], [2.892, 5.455, 8.924], [7.207, 5.324, 6.409], [6.268, 4.405, 11.338], [9.806, 2.398, 11.785], [2.297, 5.384, 11.53], [3.892, 7.275, 10.622], [0.801, 1.026, 16.315], [1.593, 0.185, 22.538], [10.338, 8.29, 24.548], [6.657, 4.12, 20.114], [6.658, 7.961, 19.091], [3.341, 1.601, 23.022], [1.154, 3.635, 19.225], [10.373, 6.195, 20.713], [6.842, 0.231, 24.493], [2.304, 0.356, 14.905], [10.339, 6.85, 23.025], [6.942, 4.867, 17.441], [4.339, 4.059, 17.647], [8.444, 5.392, 20.366], [5.089, 7.964, 22.734], [4.842, 8.958, 19.651], [1.424, 0.21, 20.277], [9.008, 3.849, 19.25], [5.09, 9.438, 24.123], [8.601, 5.436, 22.539], [3.34, 0.232, 24.494], [8.587, 7.962, 22.737], [4.589, 2.016, 16.955], [3.316, 0.918, 20.752], [4.99, 5.921, 15.88], [6.836, 8.29, 24.551], [5.09, 2.716, 22.731], [6.841, 5.48, 24.494], [5.09, 4.187, 24.122], [1.806, 5.006, 20.471], [8.665, 1.453, 18.749], [10.343, 5.481, 24.498], [3.34, 5.482, 24.496], [3.341, 8.292, 24.549], [8.601, 0.184, 22.539], [1.592, 5.434, 22.539], [10.342, 0.23, 24.496], [3.01, 9.034, 15.582], [3.245, 7.851, 17.137], [8.59, 2.713, 22.736], [3.427, 6.596, 20.895], [10.374, 1.545, 20.863], [0.065, 4.951, 14.938], [1.589, 7.963, 22.738], [4.76, 1.398, 12.604], [3.419, 7.676, 19.033], [3.338, 6.852, 23.023], [6.838, 6.851, 23.025], [1.59, 9.437, 24.124], [5.437, 1.648, 18.856], [6.892, 1.426, 20.966], [0.901, 0.946, 18.488], [5.095, 0.188, 22.538], [10.342, 3.04, 24.546], [8.59, 9.436, 24.124], [6.838, 3.042, 24.547], [1.593, 2.713, 22.734], [1.592, 4.186, 24.123], [8.65, 0.347, 20.433], [3.342, 3.041, 24.548], [6.581, 2.394, 16.699], [5.015, 5.141, 20.529], [6.839, 1.603, 23.023], [10.092, 9.468, 20.172], [0.576, 2.311, 14.643], [8.593, 4.186, 24.123], [5.233, 0.336, 20.364], [6.718, 6.633, 20.888], [7.205, 2.863, 18.531], [10.341, 1.6, 23.022], [5.091, 5.437, 22.537], [3.49, 3.969, 20.666], [1.656, 4.408, 16.947], [9.806, 10.459, 15.415], [2.054, 6.103, 18.804], [8.655, 6.003, 15.989], [8.599, 1.726, 12.586], [10.278, 2.51, 18.845], [5.567, 6.942, 14.56], [10.472, 5.872, 17.369], [6.249, 3.832, 12.826], [0.08, 7.732, 18.671], [6.867, 2.044, 14.084], [2.89, 2.324, 13.816], [2.536, 7.744, 14.195], [10.471, 2.825, 17.052], [1.393, 6.169, 13.386], [10.311, 3.704, 12.696], [6.775, 0.044, 15.168], [4.696, 2.46, 14.988], [5.153, 6.314, 18.657], [1.997, 8.922, 19.578], [4.528, 10.446, 16.636], [8.38, 6.86, 18.966], [0.606, 1.408, 11.569]]}, "structure_after_r2SCAN": {"cell_angstrom": [10.5, 10.5, 30.0], "elements": "O O O O O Si Si O Si Si Si Si O O O O O O Si O O O Si O Si Si O Si Si O O O O O O Si O O O O Si O O O O Si Si Si O O O Si Si Si O O O O O O O Si O O O Si O O Si Si O O Hf O O O Hf Hf O O O O Hf O O Hf O O Hf O Hf O O O Hf O O O O O Hf Hf O O O O O O O Hf O O O O O O O Hf Hf Hf Hf O O O O O Hf O O Hf Hf O O Hf Hf O O Hf Hf O Hf Hf O O Th O O Th O Al Al O O Th Th Th O O Th O O O O O O O O", "tags": "00011101110100101100001110110011101000110001010010101100001001111000111112211211212111211122221112222112222221121112112221112222221211211211122111111111111111111111111", "positions_angstrom": [[0.65, 7.372, 8.902], [7.923, 1.244, 9.131], [8.606, 9.774, 6.118], [5.557, 9.144, 14.981], [2.932, -0.015, 11.085], [7.614, 6.956, 10.283], [7.054, 9.508, 6.56], [1.626, 10.006, 16.4], [8.19, 2.802, 9.457], [6.46, 10.114, 15.966], [3.577, 5.791, 7.493], [4.484, 0.344, 11.421], [9.646, 9.429, 8.426], [1.666, 3.479, 5.566], [9.018, 7.744, 10.439], [0.365, 2.667, 7.664], [9.192, 4.169, 14.612], [5.109, 7.058, 13.027], [6.63, 6.561, 7.296], [2.725, 1.775, 7.187], [2.504, 6.864, 6.894], [7.392, 6.573, 8.74], [10.696, 9.791, 15.505], [3.29, 3.109, 16.643], [6.163, 5.915, 17.199], [6.426, 0.661, 8.868], [5.452, 0.512, 10.131], [10.642, 4.213, 13.913], [10.016, 9.482, 6.857], [9.395, 3.806, 5.793], [9.611, 2.922, 10.178], [7.569, 5.63, 11.204], [5.099, 5.057, 10.433], [0.58, 0.2, 6.674], [9.796, 9.089, 16.699], [1.262, 1.297, 7.677], [8.175, 3.65, 8.106], [7.003, 2.709, 5.867], [6.95, 3.254, 10.376], [6.382, 7.89, 10.726], [0.353, 3.848, 6.517], [1.536, 0.612, 9.106], [5.041, 6.431, 7.585], [10.741, 8.577, 14.428], [3.737, 4.37, 6.747], [5.084, 7.934, 11.67], [5.783, 1.675, 6.176], [3.136, 2.977, 6.182], [7.705, 7.386, 14.315], [4.432, 2.27, 5.449], [3.143, 5.447, 14.577], [7.929, 3.869, 6.52], [3.606, 5.649, 10.422], [1.423, 0.2, 10.646], [6.676, 9.743, 8.133], [6.801, 7.912, 6.391], [5.627, 1.62, 7.81], [6.175, 0.134, 5.734], [7.895, 10.225, 19.884], [0.434, 5.36, 7.134], [0.163, 8.031, 6.441], [10.204, 8.479, 9.622], [0.586, 9.296, 10.721], [7.114, 9.158, 17.102], [4.956, 9.464, 12.126], [0.928, 6.899, 7.347], [2.892, 5.455, 8.924], [7.207, 5.324, 6.409], [6.392, 4.487, 11.243], [10.058, 2.463, 11.663], [2.814, 5.102, 11.698], [3.755, 7.285, 10.867], [1.474, 1.86, 16.147], [2.326, 0.822, 22.374], [11.07, 8.927, 24.384], [7.388, 4.795, 19.959], [7.4, 8.581, 18.972], [4.073, 2.238, 22.858], [1.833, 4.32, 19.137], [11.107, 6.861, 20.59], [7.574, 0.869, 24.329], [2.969, 1.22, 14.886], [11.071, 7.487, 22.861], [7.76, 5.611, 17.232], [5.319, 4.634, 17.76], [9.189, 6.087, 20.202], [5.822, 8.602, 22.571], [5.566, 9.591, 19.5], [2.156, 0.894, 20.083], [9.728, 4.537, 19.112], [5.822, 10.075, 23.959], [9.333, 6.073, 22.375], [4.072, 0.869, 24.33], [9.319, 8.599, 22.573], [5.243, 2.636, 16.912], [4.052, 1.566, 20.586], [5.547, 6.462, 15.845], [7.568, 8.928, 24.387], [5.822, 3.353, 22.567], [7.574, 6.118, 24.33], [5.823, 4.824, 23.958], [2.498, 5.696, 20.327], [9.377, 2.147, 18.597], [11.075, 6.118, 24.334], [4.073, 6.12, 24.332], [4.073, 8.929, 24.385], [9.334, 0.822, 22.375], [2.325, 6.072, 22.375], [11.075, 0.867, 24.332], [3.585, 9.871, 15.5], [3.695, 8.565, 17.009], [9.323, 3.35, 22.572], [4.145, 7.249, 20.72], [11.087, 2.203, 20.71], [0.486, 5.814, 14.086], [2.322, 8.6, 22.574], [4.544, 1.64, 12.368], [4.132, 8.351, 18.865], [4.071, 7.489, 22.86], [7.57, 7.489, 22.861], [2.323, 10.074, 23.96], [6.235, 2.225, 18.707], [7.625, 2.074, 20.827], [1.614, 1.658, 18.327], [5.827, 0.826, 22.374], [11.074, 3.677, 24.382], [9.323, 10.073, 23.96], [7.571, 3.679, 24.383], [2.325, 3.35, 22.57], [2.325, 4.823, 23.959], [9.37, 1.013, 20.255], [4.075, 3.678, 24.384], [7.284, 3.051, 16.546], [5.707, 5.761, 20.352], [7.572, 2.24, 22.859], [10.798, 10.15, 19.911], [1.38, 3.326, 14.549], [9.326, 4.824, 23.959], [5.98, 0.962, 20.203], [7.452, 7.292, 20.729], [7.93, 3.573, 18.364], [11.074, 2.237, 22.858], [5.824, 6.074, 22.373], [4.178, 4.628, 20.545], [2.34, 5.132, 16.831], [10.426, 11.366, 15.233], [2.705, 6.787, 18.64], [9.338, 6.91, 15.535], [8.823, 1.953, 12.539], [10.986, 3.197, 18.725], [5.986, 7.472, 14.496], [11.22, 6.719, 16.844], [6.044, 4.007, 12.724], [0.81, 8.468, 18.378], [7.538, 2.581, 14.244], [3.674, 3.269, 13.588], [3.018, 8.694, 14.083], [11.138, 3.601, 16.953], [2.28, 6.962, 13.222], [10.662, 3.828, 12.332], [7.43, 0.519, 15.102], [5.334, 2.877, 14.934], [5.873, 6.99, 18.524], [2.715, 9.591, 19.441], [5.212, 11.037, 16.596], [9.173, 7.57, 18.828], [0.747, 1.352, 11.545]]}, "run_times": ["melt and quench of 2 cells with the learned potential PET-MAD, 64 runs (167 atoms): 3,600 to 5,682 s each on 4 vCPUs (AMD EPYC).", "r²SCAN relaxation, 127 runs (167 atoms): 162 to 1,112 s each on 16 vCPUs (AMD EPYC, Intel Xeon).", "HSE06 single point, 4 runs (167 atoms): 688 to 862 s each on 16 vCPUs (AMD EPYC, Intel Xeon)."]}